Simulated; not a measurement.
{"material": "amorphous TiO₂", "defect": "interstitial Ti", "method": "These results are calculated by density functional theory, in the hybrid HSE06 unless a key names another functional. The film is modelled by 6 periodic cells, with no surface, which were chosen from 8 for a low energy and a wide gap. First the learned potential PET-MAD-S 1.6 quenched them from the melt at about 50 K/ps, with springs to keep hot anions from pairing. r²SCAN then aged each by keeping whichever of over 100 local disturbances lowered it, and r²SCAN+rVV10 relaxed it to zero stress. Plain r²SCAN then relaxed its atoms once more. Each site is a random hollow of a cell. The film only relaxes about the defect, and isn't melted or annealed with it. The search can move the defect by a bond or more, and to another place at each charge. Our plane-wave PAW DFT code relaxed each charge at fixed volume and spin, first in r²SCAN (500 eV) from distorted starts and from the neighbouring charges' structures, and then in HSE06 (450 eV) from the best of those, at Γ. Spin–orbit coupling and zero-point motion are left out. Charged cells have Kumagai and Oba's correction, and vertical levels that of Gake et al., both in our own code, with the film's dielectric constants from perturbation theory in r²SCAN, at Γ in one to three of its cells. A carrier that is trapped away from the defect gets a point charge of its own, even in a neutral cell. Where such a neutral has one pair and no spin, the defect's point charge is shifted by the dipole of the ions' moves. With a distant carrier the correction is rough, and can be off by more than the error stated below.", "known_error": "In our tests, mostly on vacancies, H and main-group guests in oxides and nitrides, a site's thermodynamic level in HSE06 moved by 0.05 eV in VASP at the same structures (root mean square), by 0.2 in a cell four times as large, and by 0.2 with 60% more starts, which moved a mean of six sites by 0.1. Most hardly moved, and a few by 1 eV or more. Those starts moved HSE06's vertical levels by 0.4 eV, and formation energies in both HSE06 and r²SCAN by 0.2, apart from two sites in Si₃N₄. Where we compared them, HSE06's gaps of such cells lay from about 1.5 eV under measured ones (SiO₂ and AlN) to about 1 over (Nb₂O₅), so whether a level near an edge is in a real film's gap isn't settled.", "check_against_measurements": "In HSE06, eleven vertical levels in amorphous oxides were 0.9 eV from measured absorption, photoemission and detrapping energies (root mean square), which misses our bar of 0.6, though an absorption also has the attraction that these leave out. The error in a change was 1.2 eV, against 2.1 for predicting none. HSE06's thermodynamic levels in two silicate glasses failed against redox potentials in melts: under 80% of pairs were in order, and changes were worse than predicting none. A melt compensates each charge and these cells don't, and the errors follow the defect's charge, by about 1 eV for each unit.", "definitions": "A level is the Fermi level at which two relaxed charges are equal in energy, whatever barrier lies between them. A vertical level keeps the atoms of its first charge, and has no attraction between electron and hole. Each method's edges are its own highest filled and lowest empty levels of the same cell with nothing added. They can be tail states, and they and the film's own traps can lie on the miscoordinated atoms that a fast quench leaves. U is the level at which a charge gains an electron less that at which it loses one. It is given only at sites where every carrier is on or beside the defect, so its mean needn't be the difference of the mean levels. A carrier counts as spread if under about half of it lies in a sphere of 15 atoms' volume. So small a cell can't hold a shallow, hydrogen-like state. A state with no unpaired electron is spin-restricted. Each method has its own state of each charge, which is the lowest that it found before any correction, except that one with a spread carrier has to be 0.7 eV lower to count, and one with a carrier trapped elsewhere 0.5 eV. Charges that weren't tried can be lower, as the film itself can trap further carriers. A bond is any contact within 0.45 Å of the covalent radii's sum that no third atom bridges at over 80°. But two cations, or two anions, that have two N or O neighbours in common count as bonded only if they share a filled orbital near the gap. Formation energies have the Fermi level at the method's own valence edge, and exchange atoms with ω-Ti. They leave out what the glass itself gained, where undoing the defect shows a gain.", "charges_tried": ["+4", "+3", "+2", "+1", "0"], "sites": 6, "levels": [{"charges": "+4/+3", "above_valence_edge_in_hse06_ev": {"mean": 3.07, "standard_deviation": 0.33, "sites": 6}, "below_conduction_edge_in_hse06_ev": {"mean": 1.17, "standard_deviation": 0.32, "sites": 6}, "above_valence_edge_by_site_in_hse06_ev": [2.77, 2.97, 3.69, 3.14, 2.95, 2.87], "above_valence_edge_in_r2scan_ev": {"mean": 2.47, "standard_deviation": 0.36, "sites": 6}}, {"charges": "+3/+2", "above_valence_edge_in_hse06_ev": {"mean": 3.56, "standard_deviation": 0.26, "sites": 6}, "below_conduction_edge_in_hse06_ev": {"mean": 0.68, "standard_deviation": 0.28, "sites": 6}, "above_valence_edge_by_site_in_hse06_ev": [3.43, 3.83, 3.35, 3.23, 3.87, 3.66], "above_valence_edge_where_all_carriers_are_on_or_beside_the_defect_in_hse06_ev": {"mean": 3.79, "standard_deviation": 0.11, "sites": 3}, "above_valence_edge_in_r2scan_ev": {"mean": 2.75, "standard_deviation": 0.2, "sites": 6}, "notes_on_hse06": ["At 3 of the 6 sites a carrier lies mainly on the film's atoms beyond the defect's first neighbours at charge +2, in a trap that the film has anyway or that the defect made, or the defect has moved."]}, {"charges": "+2/+1", "above_valence_edge_in_hse06_ev": {"mean": 3.28, "standard_deviation": 0.24, "sites": 6}, "below_conduction_edge_in_hse06_ev": {"mean": 0.96, "standard_deviation": 0.22, "sites": 6}, "above_valence_edge_by_site_in_hse06_ev": [3.6, 3.06, 3.52, 3.26, 3.23, 3.03], "above_valence_edge_in_r2scan_ev": {"mean": 2.74, "standard_deviation": 0.11, "sites": 6}, "notes_on_hse06": ["At 3 of the 6 sites a carrier lies mainly on the film's atoms beyond the defect's first neighbours at charge +2 and +1, in a trap that the film has anyway or that the defect made, or the defect has moved.", "At 3 of the 6 sites a carrier lies mainly on the film's atoms beyond the defect's first neighbours at charge +1, in a trap that the film has anyway or that the defect made, or the defect has moved."]}, {"charges": "+1/0", "above_valence_edge_in_hse06_ev": null, "below_conduction_edge_in_hse06_ev": null, "above_valence_edge_by_site_in_hse06_ev": [null, null, 3.58, null, null, null], "above_valence_edge_in_r2scan_ev": null, "notes_on_hse06": ["At 5 of the 6 sites there is no value, as our model of point charges can't reliably place the carriers of charge 0.", "At 1 of the 6 sites a carrier lies mainly on the film's atoms beyond the defect's first neighbours at charge +1 and 0, in a trap that the film has anyway or that the defect made, or the defect has moved."]}, {"charges": "+4/+2", "above_valence_edge_in_hse06_ev": {"mean": 3.31, "standard_deviation": 0.16, "sites": 6}, "below_conduction_edge_in_hse06_ev": {"mean": 0.93, "standard_deviation": 0.16, "sites": 6}, "above_valence_edge_by_site_in_hse06_ev": [3.1, 3.4, 3.52, 3.19, 3.41, 3.27], "above_valence_edge_where_all_carriers_are_on_or_beside_the_defect_in_hse06_ev": {"mean": 3.36, "standard_deviation": 0.08, "sites": 3}, "above_valence_edge_in_r2scan_ev": {"mean": 2.61, "standard_deviation": 0.12, "sites": 6}, "notes_on_hse06": ["At 3 of the 6 sites a carrier lies mainly on the film's atoms beyond the defect's first neighbours at charge +2, in a trap that the film has anyway or that the defect made, or the defect has moved."]}, {"charges": "+3/+1", "above_valence_edge_in_hse06_ev": {"mean": 3.42, "standard_deviation": 0.11, "sites": 6}, "below_conduction_edge_in_hse06_ev": {"mean": 0.82, "standard_deviation": 0.11, "sites": 6}, "above_valence_edge_by_site_in_hse06_ev": [3.52, 3.44, 3.43, 3.25, 3.55, 3.35], "above_valence_edge_in_r2scan_ev": {"mean": 2.75, "standard_deviation": 0.08, "sites": 6}, "notes_on_hse06": ["At all 6 sites a carrier lies mainly on the film's atoms beyond the defect's first neighbours at charge +1, in a trap that the film has anyway or that the defect made, or the defect has moved."]}, {"charges": "+2/0", "above_valence_edge_in_hse06_ev": null, "below_conduction_edge_in_hse06_ev": null, "above_valence_edge_by_site_in_hse06_ev": [null, null, 3.55, null, null, null], "above_valence_edge_in_r2scan_ev": null, "notes_on_hse06": ["At 5 of the 6 sites there is no value, as our model of point charges can't reliably place the carriers of charge 0.", "At 1 of the 6 sites a carrier lies mainly on the film's atoms beyond the defect's first neighbours at charge +2 and 0, in a trap that the film has anyway or that the defect made, or the defect has moved."]}], "vertical_levels": [{"from_charge": "+4", "to_charge": "+3", "above_valence_edge_in_hse06_ev": {"mean": 3.81, "sites": 1}, "below_conduction_edge_in_hse06_ev": {"mean": 0.41, "sites": 1}, "above_valence_edge_by_site_in_hse06_ev": [null, null, null, null, 3.81, null], "notes_on_hse06": ["At 5 of the 6 sites there is no value, as a carrier lay away from the defect, the orbital nearest the gap wasn't the defect's, the changed state wasn't found on it, or a calculation failed. Any mean leaves such sites out."]}, {"from_charge": "+3", "to_charge": "+4", "above_valence_edge_in_hse06_ev": {"mean": 1.89, "standard_deviation": 0.19, "sites": 6}, "below_conduction_edge_in_hse06_ev": {"mean": 2.35, "standard_deviation": 0.19, "sites": 6}, "above_valence_edge_by_site_in_hse06_ev": [1.57, 1.88, 2.07, 2.07, 1.92, 1.82]}, {"from_charge": "+2", "to_charge": "+3", "above_valence_edge_in_hse06_ev": {"mean": 2.93, "standard_deviation": 0.1, "sites": 3}, "below_conduction_edge_in_hse06_ev": {"mean": 1.3, "standard_deviation": 0.11, "sites": 3}, "above_valence_edge_by_site_in_hse06_ev": [null, 2.88, null, null, 3.04, 2.86], "notes_on_hse06": ["At 3 of the 6 sites there is no value, as a carrier lay away from the defect, the orbital nearest the gap wasn't the defect's, the changed state wasn't found on it, or a calculation failed. Any mean leaves such sites out."]}], "u_by_charge_in_hse06_ev": {"+3": {"mean": 0.85, "standard_deviation": 0.07, "sites": 3}}, "states_in_hse06": [{"charge": "+4", "sites_where_it_is_the_lowest_of_the_charges_tried_somewhere_in_the_gap": 1, "sites_where_the_lowest_charge_is_unknown_as_one_has_no_energy": 5, "sites_by_unpaired_electrons": {"0": 6}, "formation_energy_in_r2scan_ev": {"mean": -12.7, "standard_deviation": 0.53, "sites": 6}}, {"charge": "+3", "sites_by_where_its_carriers_lie": {"on or beside the defect": 6}, "sites_where_it_is_the_lowest_of_the_charges_tried_somewhere_in_the_gap": 0, "sites_where_the_lowest_charge_is_unknown_as_one_has_no_energy": 5, "sites_by_unpaired_electrons": {"1": 6}, "sites_by_element_with_most_spin": {"Ti": 6}, "formation_energy_in_r2scan_ev": {"mean": -10.23, "standard_deviation": 0.34, "sites": 6}}, {"charge": "+2", "sites_by_where_its_carriers_lie": {"some trapped elsewhere in the film": 3, "on or beside the defect": 3}, "sites_where_it_is_the_lowest_of_the_charges_tried_somewhere_in_the_gap": 1, "sites_where_the_lowest_charge_is_unknown_as_one_has_no_energy": 5, "sites_by_unpaired_electrons": {"2": 3, "0": 3}, "sites_by_element_with_most_spin": {"Ti": 3}, "formation_energy_in_r2scan_ev": {"mean": -7.47, "standard_deviation": 0.44, "sites": 6}}, {"charge": "+1", "sites_by_where_its_carriers_lie": {"some trapped elsewhere in the film": 6}, "sites_where_it_is_the_lowest_of_the_charges_tried_somewhere_in_the_gap": 1, "sites_where_the_lowest_charge_is_unknown_as_one_has_no_energy": 5, "sites_by_unpaired_electrons": {"1": 3, "3": 3}, "sites_by_element_with_most_spin": {"Ti": 6}, "formation_energy_in_r2scan_ev": {"mean": -4.73, "standard_deviation": 0.42, "sites": 6}}, {"charge": "0", "sites_by_where_its_carriers_lie": {"some trapped elsewhere in the film": 6}, "sites_where_it_is_the_lowest_of_the_charges_tried_somewhere_in_the_gap": 1, "sites_where_the_lowest_charge_is_unknown_as_one_has_no_energy": 5, "sites_by_unpaired_electrons": {"2": 4, "4": 2}, "sites_by_element_with_most_spin": {"Ti": 6}, "formation_energy_in_r2scan_ev": null}], "film": {"cells": 6, "atoms_in_a_cell": {"O": 72, "Ti": 36}, "atoms_of_all_its_cells_by_number_of_bonds_in_r2scan": {"O": {"2": 92, "3": 292, "4": 48}, "Ti": {"4": 3, "5": 57, "6": 137, "7": 19}}, "density_in_r2scan_rvv10_g_per_cm3": 3.85, "static_dielectric_constant_in_r2scan": 33.0, "electronic_dielectric_constant_in_r2scan": 5.6, "gap_in_hse06_ev": 4.24, "gap_in_r2scan_ev": 2.98, "cells_found_to_trap_one_hole_stably_with_nothing_added_in_hse06": "6 of 6", "level_of_that_hole_above_valence_edge_in_hse06_ev": {"mean": 1.12, "standard_deviation": 0.08, "sites": 6}, "cells_found_to_trap_one_electron_stably_with_nothing_added_in_hse06": "6 of 6", "level_of_that_electron_above_valence_edge_in_hse06_ev": {"mean": 3.54, "standard_deviation": 0.08, "sites": 6}}, "run_times": ["a batch of r²SCAN relaxations in our DFT code, 144 runs (108 to 109 atoms): 12 to 765 s each on 16 vCPUs (AMD EPYC, Intel Xeon).", "a batch of HSE06 relaxations in our DFT code, 53 runs (108 to 109 atoms): 41 to 2,851 s each on 16 vCPUs (AMD EPYC).", "a batch of HSE06 single points in our DFT code, 6 runs (109 atoms): 22 to 197 s each on 16 vCPUs (AMD EPYC).", "a further r²SCAN relaxation in our DFT code, 2 runs (109 atoms): 183 to 417 s each on 5 vCPUs (Intel Xeon).", "a further r²SCAN relaxation in our DFT code (109 atoms): 149 s on 6 vCPUs (Intel Xeon).", "a further HSE06 relaxation in our DFT code, 8 runs (109 atoms): 203 to 1,998 s each on 8 vCPUs (Intel Xeon).", "a further r²SCAN relaxation in our DFT code: 61 s on 8 vCPUs (Intel Xeon).", "a further HSE06 relaxation in our DFT code, 3 runs (109 atoms): 151 to 308 s each on 16 vCPUs (Intel Xeon).", "a further r²SCAN relaxation in our DFT code (109 atoms): 38 s on 16 vCPUs (Intel Xeon)."]}